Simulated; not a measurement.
{"formula": "Cd3ZnO4", "space_group": "Pmn2_1", "property": "point defect", "of": {"defect": "O vacancy", "site": ["O", "4b", 0.233, 0.6771, 0.6003]}, "method": {"name": "DD-RSH-CAM supercell at one k-point, with the atoms held where r²SCAN left them after a search in PBEsol, and corrected for its size", "program": "VASP 6.6.1, with our DFT code for the band gap and the permittivities, and pydefect 0.10.1 for the correction", "known_error": "Seven anion vacancies' levels were 0.2 eV from measured ones on average."}, "notes": ["In our tests on nine oxides of Zn, Cd or main-group metals, DD-RSH-CAM's gap was always wider than the measured one, by 0.7 eV on average. So this gap may be too wide, and levels may lie nearer one edge or both than is given.", "The remaining notes are on the crystal's structure and ground state.", "The gap of an oxide of Zn, Cd, In or tetravalent Sn in r²SCAN is often half the real one."], "caution": "Some of these results are doubtful; see the notes after them.", "values": {"host_band_gap_eV": 1.91, "stable_charges": [2, 0], "further_charges_may_be_stable": true, "transition_levels": [{"charges": "+2/0", "above_valence_band_eV": 1.77, "below_conduction_band_eV": 0.14}]}, "structure": {"cell": {"a": 7.052, "b": 6.117, "c": 5.57}, "sites": [["Cd", "2a", 0, 0.1581, 0], ["Cd", "4b", 0.2477, 0.3307, 0.498], ["Zn", "2a", 0, 0.8292, 0.4963], ["O", "2a", 0, 0.1361, 0.6028], ["O", "2a", 0, 0.8259, 0.1433], ["O", "4b", 0.233, 0.6771, 0.6003]], "relaxed_in": "r²SCAN", "starting_structure": "a calculated one from the Alexandria database"}, "ground_state": {"method": "r²SCAN", "program": "our DFT code", "energy_above_hull_meV_per_atom": 62, "magnetic_order": "none"}, "notes_on_the_results": {"notes": ["Those differ slightly, which adds to the error of any difference between the runs, and can by itself fail a check.", "Charges from +2 to 0 were calculated, in a supercell of 64 atoms whose images lie 10.9 Å apart. There, at one mean-value k-point, away from Γ, VASP relaxed nine defect structures with PBEsol, and then, with r²SCAN, the best at each charge that the defect held. A relaxation stops, often at its first step in the second functional, once it is predicted to gain under 4 meV more in the first or 8 meV in the second, and that gain is counted. One that runs out of steps may have up to 50 meV left. The size correction (after Kumagai and Oba) uses a static permittivity of 10.8 to 11.8 by axis, from our DFT code's perturbation theory with r²SCAN. That functional gives this crystal a direct gap of only 0.27 eV, so the permittivity is a rough one, from a coarse k-mesh that avoids the points of high symmetry. Of three sites it is on the one that is lowest at a charge of +2, by 0.06 and 0.07 eV in PBEsol. Its other charges were started only there, and on another site its levels may differ.", "VASP then ran DD-RSH-CAM on three of the defect's structures and on the perfect cell, with the atoms held. Those are the states that were stable in r²SCAN or might become so, and the hybrid hasn't tested any other charge. The valence-band top is the perfect cell's highest level, moved by r²SCAN's step from its k-point to the true top, and the gap of 1.9 eV is DD-RSH-CAM's by our DFT code. DD-RSH-CAM's share of exact exchange falls from 100% at short range to 14% at long range, which is the inverse of the crystal's electronic permittivity, and is half way between at 0.4 Å.", "As the Fermi level rises through the gap, the defect's charge goes from +2 to 0. (+2/0) lies 1.77 eV above the valence-band top and 0.14 eV below the conduction-band bottom. It takes more than one electron at once, but there the charge +1 lies 0.09 eV higher by a hydrogen-like estimate, so near that a negative U isn't shown. No negative state was found to be stable in the gap.", "Counting from the valence-band top, the study from r²SCAN's energies, in HSE06's gap of 1.3 eV, has (+2/0) at 1.14 eV. That puts (+2/0) 0.17 eV below HSE06's conduction-band bottom.", "At a charge of +2, its nearest Zn (at first 1.98 Å away) moves about 0.5 Å outwards, and its 3 nearest Cd (at first 2.21 Å away) move about 0.45 Å outwards. At a charge of 0, its nearest Zn (at first 1.98 Å away) moves about 0.3 Å outwards, and its 3 nearest Cd (at first 2.21 Å away) move about 0.3 Å inwards.", "No run was made at a negative charge, since the search stops where PBEsol shows no level of the defect's own for more electrons, so such a state isn't ruled out."]}, "run_times": {"this_property": ["Our DFT code, r²SCAN DFPT permittivity and Born charges with their ground state (16 atoms, 160 k-points, 990-point k-mesh for the density and further k-points of its own for the field's response): 2.2 min on 16 vCPUs (AMD EPYC).", "Our DFT code, RPA@r²SCAN dielectric matrix at one q-point with its ground state (16 atoms, 2 k-points, 1,002 empty bands, 150 eV screening cutoff): 21 s on 16 vCPUs (AMD EPYC).", "Our DFT code, DD-RSH-CAM single point (16 atoms, 64 k-points): 3.0 min on 16 vCPUs (AMD EPYC).", "Our DFT code, r²SCAN single point (16 atoms, 48 k-points): 9 s on 4 vCPUs (AMD EPYC 9R45).", "Our DFT code, HSE06 single point (16 atoms, 64 k-points): 3.6 min on 16 vCPUs (AMD EPYC 7R43).", "Our DFT code, r²SCAN single point with band energies (16 atoms, 72 k-points, bands at 4 k-points): 23 s on 4 vCPUs (Intel Xeon 6975P-C).", "Our DFT code, r²SCAN DFPT permittivity and Born charges with their ground state (16 atoms, 36 k-points): 8.4 min on 4 vCPUs (AMD EPYC 9R45).", "Our DFT code, r²SCAN DFPT Γ-point phonons with their ground state (16 atoms, 36 k-points): 23 min on 16 vCPUs (AMD EPYC).", "pydefect, finite-size charge corrections, 10 runs: 2 to 4 s each on 4 vCPUs, summing to 29 s.", "Its runs, timed or not, include those on the perfect crystal, and the semilocal search for the defect's structures."]}}